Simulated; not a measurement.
{"formula": "MnPd6Pt2", "space_group": "C2/m", "property": "magnetic ground state among collinear orders", "method": {"name": "r²SCAN", "program": "dft", "known_error": "On metals of V to Ni other than oxides and halides in our tests, it told rightly whether a magnet has a net moment or is an antiferromagnet in 82 of 96, made strong magnets' net moments 14% too large on average, and gave moments to 13 of 22 that have no magnetic order. Its competing phases and elements may have used any of our builds. Put on one zero, their energies agreed within 0.13 meV per atom in nine of ten, but about one magnetic run in fifty ended in another state."}, "notes": ["The moments are spins alone, and a site's is that within a sphere whose radius is about 0.4 of its atom's shortest bond.", "A label such as Pd1 counts that element's sites, in the structure's order.", "The values with spin–orbit coupling rest on a further run, with no atom moved and the spins started along c. All the others leave it out.", "Plain r²SCAN's moments in the antiferromagnetic metals that we tested were about right where the measured ones are large, but 1 to 2 μB too high where those are about 2 μB or less. Plain r²SCAN also gives moments, small or large, to many metals that have no magnetic order."], "caution": "Some of these results are doubtful; see the notes after them.", "structure": {"cell": {"a": 8.73, "b": 3.924, "c": 8.251, "beta": 72.06}, "sites": [["Mn", "2a", 0, 0, 0], ["Pd", "4i", -0.002, 0, 0.6712], ["Pd", "4i", 0.3334, 0, 0.5553], ["Pd", "4i", 0.3317, 0, 0.8897], ["Pt", "4i", 0.3374, 0, 0.2191]], "relaxed_in": "r²SCAN", "starting_structure": "a calculated one from the Alexandria database"}, "values": {"magnetic_order": "antiferromagnetic", "kind_of_order_is_decided_in_this_method": false, "net_moment_μB_per_formula_unit": 0.0, "site_moments_μB": {"Mn": [4.1, -4.1], "Pd1": [0.14, -0.14], "Pd2": [0.11, -0.11], "Pt": [0.12, -0.12]}, "with_spin_orbit": {"sizes_of_spin_moments_μB": {"Mn": 4.09}}, "without_it_on_the_same_k_points": {"sizes_of_spin_moments_μB": {"Mn": 4.1}}, "list_of_orders_from_another_structure_or_filling": [{"order": "the ground state's order (spins opposed in half of the Mn–Mn pairs at 4.33 Å, all at 7.31 Å and none at 8.12 Å)", "energy_meV_per_magnetic_atom": -28}, {"order": "spins opposed in half of the Mn–Mn pairs at 4.33 Å, all at 7.31 Å and all at 8.12 Å", "energy_meV_per_magnetic_atom": -22}, {"order": "spins opposed in half of the Mn–Mn pairs at 4.33 Å, none at 7.31 Å and all at 8.12 Å", "energy_meV_per_magnetic_atom": -18.4}, {"order": "spins opposed in all of the Mn–Mn pairs at 4.33 Å, none at 7.31 Å and all at 8.12 Å", "energy_meV_per_magnetic_atom": -12.6}, {"order": "parallel spins", "energy_meV_per_magnetic_atom": 0}]}, "ground_state": {"method": "r²SCAN", "program": "dft", "energy_above_hull_meV_per_atom": 25}, "notes_on_the_results": {"notes": ["By their coarse meshes of k-points, the list's energies can be several meV off.", "The crystal's relaxation moved far from the starting structure.", "The magnetic order is undecided, since the lowest states are too close to rank with confidence. One of them has a net moment of 6.7 μB per formula unit, and the values are for another. Spins are parallel out to 3.92 Å, and opposed in all of the Mn–Mn pairs at 4.79 Å. The spins form alternating (100) layers, 4.2 Å apart.", "This is the lowest state found from seven collinear starts. The list's distances and energies, per Mn, are from rougher runs with fewer k-points, on the structure to which parallel spins first relaxed. With the two compared states relaxed and with the full k-points, this state lies 1.8 meV per Mn below parallel spins. The list leaves out further states, from −8.8 up.", "Parallel spins gain 594 meV per Mn by a distortion that changes the crystal's symmetry, to which an opposed order led, and the comparison allows for that.", "The list is from before parallel spins gained 594 meV per Mn, so its differences hold much of that gain, and aren't couplings of the spins."]}}